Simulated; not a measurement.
{"property": "binding energies and charge levels of a defect pair", "host": "zinc-blende GaAs", "formula": "GaAs", "space_group": "F-43m", "defect": "Mg on a site of Ga next to a vacancy of Ga", "symbol": "Mg_Ga–v_Ga", "method": "The defects' values and the gaps are calculated by DFT, and not measured. The main ones are the hybrid HSE06's, with r²SCAN's beside them where those were obtained. The program is the DFT code, a plane-wave PAW code, at 420 eV, with one mean-value k-point in each supercell. In every functional the cell is held at r²SCAN's lattice, and the host's sites and the distances between them are r²SCAN's. At each charge r²SCAN relaxed many starts in the small cell (sites, bonds made or broken, spins and random moves), and the best of those in the main cell. HSE06 then relaxed the best few at the charges that might be stable, with further starts where a carrier might settle on one atom. In the main cell the lowest states' energies add r²SCAN's change from that k-point to a 2×2×2 mesh. Charged cells have Kumagai and Oba's correction (Phys. Rev. B 89, 195205), by our own code, with the static permittivity. Band edges are the perfect crystal's in the same functional, a hybrid's from a coarse mesh plus r²SCAN's change to a fine one, and they aren't shifted to the measured gap. As a check of the size, r²SCAN's lowest structures were relaxed again in the large cell. There is no spin–orbit coupling, dispersion term or vibrational energy. Each run's spin is collinear and fixed. Open shells with no net spin were tried only on dangling bonds in a covalent crystal, or where some moments had turned over by themselves. Holes on separate anions were mostly tried only with parallel spins, so their net spin is undecided.", "known_error": "Against 60 measured levels of pairs, most of them in Si and none a deep one in an oxide, this method's HSE06 missed by 0.09 eV on average and by at most 0.42, so close levels or spins may be in the wrong order, and 14 of the 60 came out metastable or at or beyond a band's edge. Against 18 measured binding energies HSE06 missed by 0.21 eV on average and by at most 0.74, nearly always binding too strongly. Other functionals' values weren't checked against measurements. Levels in wide-gap oxides and nitrides are probably less sure, since they move with the share of exact exchange. The large cell moved about 95% of r²SCAN's levels and bindings by 0.09 eV or less, though it tends to move a layered host's further. Searching 61 defects again, with three times the random moves, found a lower state in HSE06 for 5 of them, by 0.2 to 0.5 eV, and at 7 of 183 stable charges.", "definitions": "The two parts are nearest neighbours of their kinds of site, and an interstitial lies beside its partner or on an atom beside it. A binding energy is the separate parts' energy less the pair's, so it's positive where they attract. At a fixed charge the parts share it in the cheapest way that their counted states allow, which may leave a hole (h⁺) or an electron (e⁻) to the crystal. At a given Fermi level each has its own stable charge, and electrons come and go at that level. A neutral defect is the lowest of its neutral state and its charged ones with their carriers given to the crystal, at the band's edge or self-trapped. Each charge has the lowest sites, shape and spin that were found for it, so a level may join states on unlike sites. Levels are thermodynamic. Stable charges, structures and unlabelled values are HSE06's. A level at or just beyond an edge is of a localised state, and may lie inside the real gap, above all where HSE06's is too narrow. Another functional's values are for the same charges, from its own valence band, and may lie outside its own gap. They're left out where no such state was obtained in it, or its lowest isn't counted. A state isn't counted if a carrier has over 30% of its weight spread on the far half of the atoms, so shallow, hydrogen-like levels are missing, and such a donor or acceptor shows as charged across the gap. Nor is one in which the host breaks down at an extreme charge, by joining its anions with more holes than the parts bring or by further atoms leaving their sites, though most that have a milder charge's shape do count, as do most pairs with v_O at +2. Such states weren't searched in full. A state's energy is its cell's less the perfect cell's, with its electrons exchanged at the valence band's top and no reservoir for its atoms. Its nearest atoms are in Å from its middle. An atom's moment is the spin in its share of the cell, which can be a neighbour's dangling bond's. A small v is a vacancy.", "notes_with_values_in_HSE06_unless_they_name_another_method": ["Some of these results are doubtful; see the notes after them."], "band_gap_eV": {"HSE06": 1.35, "r2SCAN": 0.96}, "binding_energies": {"at_fixed_charge": [{"reaction": "Mg_Ga(-1) + v_Ga(0) + h⁺ → Mg_Ga–v_Ga(0)", "binding_eV": {"HSE06": 0.91}}, {"reaction": "Mg_Ga(-1) + v_Ga(-1) → Mg_Ga–v_Ga(-2)", "binding_eV": {"HSE06": 0.12, "r2SCAN": -0.07, "r2SCAN_in_the_large_cell": -0.08}}, {"reaction": "Mg_Ga(-1) + v_Ga(-2) → Mg_Ga–v_Ga(-3)", "binding_eV": {"HSE06": -0.27, "r2SCAN": -0.3, "r2SCAN_in_the_large_cell": -0.32}}, {"reaction": "Mg_Ga(-1) + v_Ga(-3) → Mg_Ga–v_Ga(-4)", "binding_eV": {"HSE06": -0.78, "r2SCAN": -0.77, "r2SCAN_in_the_large_cell": -0.78}}], "by_fermi_level_in_HSE06": [{"fermi_level": "the valence band's top", "reaction": "Mg_Ga(-1) + v_Ga(0) → Mg_Ga–v_Ga(0) + e⁻", "doubt": "Undecided, since in HSE06 it would move by +0.9 eV with the rearranged states that aren't counted.", "binding_eV": {"HSE06": 0.91}}, {"fermi_level": "mid-gap", "reaction": "Mg_Ga(-1) + v_Ga(-2) → Mg_Ga–v_Ga(-2) + e⁻", "binding_eV": {"HSE06": -0.09}}, {"fermi_level": "the conduction band's bottom", "reaction": "Mg_Ga(-1) + v_Ga(-3) → Mg_Ga–v_Ga(-4)", "binding_eV": {"HSE06": -0.78}}], "between_neutral_defects_in_HSE06": {"binding_eV": {"HSE06": 0.91}, "with_their_carriers_in_the_crystal": ["Mg_Ga(-1)"]}, "further_apart_in_r2SCAN": {"charge": -4, "about": "Some pairings beyond nearest neighbours, on the nearest pair's kinds of site, each relaxed once at its spin, with no search. A negative energy means that it's bound more strongly.", "pairings": [{"sites_apart_Å": 5.67, "energy_above_the_nearest_pair_eV": {"r2SCAN": -0.21}}]}}, "stable_charges_in_HSE06": [0, -2, -3, -4], "charge_transition_levels": [{"transition": "(0/-2)", "above_valence_band_eV": {"HSE06": 0.53, "r2SCAN": 0.26}, "below_conduction_band_in_HSE06_eV": 0.82}, {"transition": "(-2/-3)", "above_valence_band_eV": {"HSE06": 0.86, "r2SCAN": 0.58, "r2SCAN_in_the_large_cell": 0.58}, "below_conduction_band_in_HSE06_eV": 0.49}, {"transition": "(-3/-4)", "above_valence_band_eV": {"HSE06": 1.2, "r2SCAN": 1.01, "r2SCAN_in_the_large_cell": 1.01}, "below_conduction_band_in_HSE06_eV": 0.14}], "levels_of_metastable_charges_between": [{"transition": "(0/-1)", "above_valence_band_eV": {"HSE06": 0.61, "r2SCAN": 0.21}, "below_conduction_band_in_HSE06_eV": 0.74}, {"transition": "(-1/-2)", "above_valence_band_eV": {"HSE06": 0.44, "r2SCAN": 0.3, "r2SCAN_in_the_large_cell": 0.3}, "below_conduction_band_in_HSE06_eV": 0.91}], "parts_alone": {"Mg_Ga": {"stable_charges_in_HSE06": [-1], "charge_transition_levels": []}, "v_Ga": {"stable_charges_in_HSE06": [0, -1, -2, -3], "charge_transition_levels": [{"transition": "(0/-1)", "above_valence_band_eV": {"HSE06": 0.27}, "below_conduction_band_in_HSE06_eV": 1.08}, {"transition": "(-1/-2)", "above_valence_band_eV": {"HSE06": 0.46, "r2SCAN": 0.35, "r2SCAN_in_the_large_cell": 0.33}, "below_conduction_band_in_HSE06_eV": 0.89}, {"transition": "(-2/-3)", "above_valence_band_eV": {"HSE06": 0.69, "r2SCAN": 0.54, "r2SCAN_in_the_large_cell": 0.55}, "below_conduction_band_in_HSE06_eV": 0.66}]}}, "states": [{"method": "HSE06, with r²SCAN's change to the finer mesh in its energy", "charge": 0, "stable_for_fermi_levels_eV": [0.0, 0.53], "net_spin_μB": 0, "structure": "One As lies between the sites, with 3 As at 2.51 to 3.16 Å and 1 Ga at 2.68 Å. One Mg lies on a 4-fold site of Ga, with 3 As at 2.51 to 2.54 Å. A 4-fold site of Ga is empty, 1.01 Å from the As and 3.93 Å from the Mg. A 4-fold site of As is empty, 1.65 Å from the As and 2.41 Å from the Mg. The two empty sites are 2.45 Å apart. Those two atoms are 3.43 Å apart.", "energy_eV": {"HSE06": 5646.917}, "of_which_Kumagai_Oba_correction_eV": 0, "nearest_atoms": ["As -0.48 0.98 -0.14", "Mg 1.52 -1.73 0.54", "As -2.41 2.40 -0.93", "As -2.59 -0.21 1.88", "Ga 1.37 1.36 -2.05", "As 0.27 2.46 1.74", "As 0.06 -3.17 1.98", "As 3.05 -0.26 1.91", "As 3.00 -3.17 -0.95", "Ga -1.51 -2.07 -2.56"], "next_state_found": {"method": "HSE06", "higher_by_eV": {"HSE06": 0.39}, "net_spin_μB": 2, "structure": "One Mg lies on a 4-fold site of Ga, with 4 As at 2.54 to 2.93 Å. A 4-fold site of Ga is empty, 3.72 Å from the Mg. Of the host's other atoms, these have drawn together: As–As from 4.01 to 2.64 Å. Its largest moments, in μB, are 0.52 on As, 0.51 on As and 0.11 on As."}}, {"method": "HSE06, with r²SCAN's change to the finer mesh in its energy", "charge": -1, "stable_for_fermi_levels_eV": null, "net_spin_μB": 1, "structure": "One Mg lies 0.36 Å from a 4-fold site of Ga, with 4 As at 2.54 to 2.80 Å. A 4-fold site of Ga is empty, 3.64 Å from the Mg. Of the host's other atoms, these have drawn together: As–As from 4.01 to 2.69 Å. Its largest moments, in μB, are 0.56 on As.", "energy_eV": {"HSE06": 5647.53}, "of_which_Kumagai_Oba_correction_eV": 0.16}, {"method": "HSE06, with r²SCAN's change to the finer mesh in its energy", "charge": -2, "stable_for_fermi_levels_eV": [0.53, 0.86], "net_spin_μB": 0, "structure": "One Mg lies 0.39 Å from a 4-fold site of Ga, with 4 As at 2.55 to 2.77 Å. A 4-fold site of Ga is empty, 3.61 Å from the Mg. Of the host's other atoms, these have drawn together: As–As from 4.01 to 2.71 Å.", "energy_eV": {"HSE06": 5647.973}, "of_which_Kumagai_Oba_correction_eV": 0.477, "nearest_atoms": ["Mg 0.01 1.28 1.28", "As 1.39 -0.41 -0.43", "As 1.47 -2.33 -2.34", "As -1.29 0.01 -2.55", "As -1.31 -2.56 0.01", "As -1.46 0.05 2.96", "As -1.45 2.96 0.05", "As 1.39 2.88 2.88"], "next_state_found": {"method": "HSE06, with r²SCAN's change to the finer mesh in its energy", "higher_by_eV": {"HSE06": 0.21}, "net_spin_μB": 2, "structure": "One Mg lies on a 4-fold site of Ga, with 4 As at 2.55 to 2.61 Å. A 4-fold site of Ga is empty, 3.79 Å from the Mg. Its largest moments, in μB, are 0.52 on As, 0.40 on As and 0.23 on As."}}, {"method": "HSE06, with r²SCAN's change to the finer mesh in its energy", "charge": -3, "stable_for_fermi_levels_eV": [0.86, 1.2], "net_spin_μB": 1, "structure": "One Mg lies on a 4-fold site of Ga, with 4 As at 2.55 to 2.61 Å. A 4-fold site of Ga is empty, 3.76 Å from the Mg. Its largest moments, in μB, are 0.37 on As and 0.20 on As.", "energy_eV": {"HSE06": 5648.834}, "of_which_Kumagai_Oba_correction_eV": 0.961, "nearest_atoms": ["Mg 1.33 1.33 0.01", "As -0.25 -0.23 1.38", "As -2.54 -2.53 1.33", "As -2.58 -0.06 -1.28", "As -0.05 -2.58 -1.30", "As 2.92 0.01 -1.48", "As 0.01 2.93 -1.48", "As 2.88 2.89 1.41"], "next_state_found": {"method": "HSE06", "higher_by_eV": {"HSE06": 0.56}, "net_spin_μB": 1, "structure": "One Mg lies between the sites, with 5 As at 2.51 to 2.77 Å and 2 Ga at 3.01 Å. A 4-fold site of Ga is empty, 2.15 Å from the Mg. A 4-fold site of Ga is empty, 2.21 Å from the Mg. The two empty sites are 4.01 Å apart. Its largest moments, in μB, are 0.66 on As."}}, {"method": "HSE06, with r²SCAN's change to the finer mesh in its energy", "charge": -4, "stable_for_fermi_levels_eV": [1.2, 1.35], "net_spin_μB": 0, "structure": "One Mg lies on a 4-fold site of Ga, with 4 As at 2.53 to 2.58 Å. A 4-fold site of Ga is empty, 3.80 Å from the Mg.", "energy_eV": {"HSE06": 5650.038}, "of_which_Kumagai_Oba_correction_eV": 1.608, "nearest_atoms": ["Mg 1.34 -1.34 -0.06", "As -0.23 0.23 -1.28", "As -2.58 2.58 -1.16", "As -2.60 0.08 1.32", "As -0.08 2.60 1.32", "As 0.02 -2.90 1.51", "As 2.90 -0.02 1.51", "As 2.91 -2.91 -1.38"]}], "search": {"charges_tried": [-6, -5, -4, -3, -2, -1, 0, 1, 2], "r2SCAN_relaxations_in_the_small_cell": 424, "r2SCAN_relaxations_in_the_main_cell": 82, "HSE06_relaxations": 24}, "host_crystal": {"lattice": "relaxed in r²SCAN", "primitive_cell_Å": ["2.8335 -2.8335 0.0000", "-2.8335 0.0000 -2.8333", "2.8335 2.8335 0.0000"], "atoms_Å": ["Ga 0.0000 0.0000 0.0000", "As 1.4167 -1.4167 -1.4167"], "static_permittivity_in_r2SCAN_xx_yy_zz": [13.6, 13.6, 13.6], "supercells": {"small": {"atoms": 64, "nearest_image_Å": 11.3}, "main": {"atoms": 216, "nearest_image_Å": 17.0, "matrix": [[3, 6, 3], [3, 0, 3], [3, 0, -3]], "k_point": [0.23, -0.23, -0.25]}, "large": {"atoms": 440, "nearest_image_Å": 23.7}}}, "notes_on_the_results": {"notes_with_values_in_HSE06_unless_they_name_another_method": ["Mg_Ga–v_Ga(0) is metastable: in r²SCAN the same atoms are 0.87 eV lower as another defect, which isn't counted and wasn't itself searched. There: One Mg lies 0.59 Å from a 4-fold site of Ga, with 3 As at 2.60 to 2.64 Å and 2 Ga at 3.23 to 3.26 Å. One As lies on a 4-fold site of Ga, with 3 As at 2.49 to 2.51 Å. A 4-fold site of As is empty, 1.87 Å from the Mg and 2.32 Å from the As. Those two atoms are 3.46 Å apart.", "Mg_Ga–v_Ga(0) has more of the host's atoms off their sites than at -4, so its further carriers may be held by the rearranged host as much as by the defect.", "In HSE06, for Fermi levels from 0.00 to 0.66 eV, the atoms of Mg_Ga–v_Ga are lowest at the charge +1, by up to 0.93 eV, with an atom on or near another's site. That is taken as another defect and isn't counted, so the charges that are given as stable there are only metastable. There: One As lies on a 4-fold site of Ga, with 3 As at 2.48 to 2.49 Å. One Mg lies 0.38 Å from a 4-fold site of Ga, with 3 As at 2.56 to 2.60 Å. A 4-fold site of As is empty, 2.28 Å from the As and 2.08 Å from the Mg. Those two atoms are 3.57 Å apart. Its largest moments, in μB, are 0.36 on Ga and 0.11 on Mg.", "In r²SCAN, at some Fermi levels, the atoms of Mg_Ga–v_Ga are lower as another defect of charge +2, which isn't counted. There: One As lies on a 4-fold site of Ga, with 3 As at 2.49 to 2.50 Å. One Mg lies on a 4-fold site of Ga, with 3 As at 2.51 to 2.52 Å. A 4-fold site of As is empty, 2.26 Å from the As and 2.52 Å from the Mg. Those two atoms are 3.88 Å apart.", "v_Ga(0) has another spin within 0.1 eV, so its spin is undecided.", "In r²SCAN, at some Fermi levels, the atoms of v_Ga are lower as another defect of charge +1, which isn't counted. There: One As lies on a 4-fold site of Ga, with 3 As at 2.49 Å. A 4-fold site of As is empty, 2.30 Å from the As."]}, "run_times": ["search of many r²SCAN relaxations, four at a time, in the small cell, 14 runs (63 to 64 atoms): 618 to 2,872 s each on 16 vCPUs (AMD EPYC).", "r²SCAN relaxation, in the main cell: 72 s on 32 vCPUs (AMD EPYC).", "r²SCAN relaxation, in the main cell, 83 runs: 7 to 26 s each on one H100.", "HSE06 band edges, in the primitive cell (2 atoms): 15 s on 32 vCPUs (AMD EPYC).", "r²SCAN band edges, in the primitive cell, 2 runs (2 atoms): 6 to 25 s each on 32 vCPUs (AMD EPYC).", "HSE06 relaxation, in the main cell, 25 runs: 16 to 63 s each on one H100.", "r²SCAN single point, in the main cell on 2×2×2 k-points: 273 s on 32 vCPUs (AMD EPYC).", "r²SCAN single point, in the main cell on 2×2×2 k-points, 21 runs: 10 to 20 s each on one H100.", "r²SCAN single point, in the main cell, 9 runs: 5 to 10 s each on one H100.", "r²SCAN relaxation, in the large cell, 6 runs: 14 to 45 s each on one H100."]}